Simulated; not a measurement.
{"formula": "Rh3IrZn2", "space_group": "P4/mmm", "property": "Mössbauer parameters", "of": {"nucleus": "193Ir"}, "method": {"name": "r²SCAN", "program": "dft", "known_error": "These runs use's own PAW data, which differ from the ground state's."}, "notes": ["Spin–orbit coupling is left out, which can move the gradients at and beside Ir. In our tests it moved some heavy elements' by next to nothing, and Bi's in Bi₂Se₃ by over half."], "structure": {"cell": {"a": 2.772, "c": 10.594}, "sites": [["Rh", "1a", 0, 0, 0], ["Rh", "2g", 0, 0, 0.3276], ["Ir", "1d", 0.5, 0.5, 0.5], ["Zn", "2h", 0.5, 0.5, 0.1602]], "relaxed_in": "r²SCAN", "starting_structure": "a calculated one from the Alexandria database"}, "values": {"sites": {"Ir": {"isomer_shift_mm_per_s": 0.39, "quadrupole_splitting_mm_per_s": -1.33, "Vzz_1e21_V_per_m2": -8.63, "asymmetry": 0, "Vzz_axis": "along c"}}}, "ground_state": {"method": "r²SCAN", "program": "dft", "energy_above_hull_meV_per_atom": 62, "magnetic_order": "none"}, "notes_on_the_results": {"notes": ["The parameters are for atoms at rest. Velocities are for the γ ray of 73 keV. The splitting has the sign of eQVzz, for the ground level's tabulated quadrupole moment Q of +751 mb (Stone, IAEA, INDC(NDS)-0833, 2021).", "By Löwdin's projections in the DFT code, Ir's d orbitals hold 7.82 electrons, and dxy + dx²−y² − (dxz + dyz)/2 − dz² is −0.09, with z along the axis of Vzz. These counts move charge from anions to cations, so they compare only between sites with like neighbours, and to about 0.03 electron. A positive imbalance makes Vzz more positive, but uneven p orbitals, which aren't counted, often outweigh it.", "The isomer shift is against Ir metal, from the density at the nucleus by a straight line that is fitted to the measured shifts of 7 sites. So few sites make the known error itself unsure, and five of them are complex ions, which we calculated in salts of our own choice."]}, "run_times": {"this_property": ["r²SCAN single point with electric field gradients (6 atoms, 4,840 k-points): 1.8 min on 4 vCPUs (Intel Xeon).", "r²SCAN single point with electric field gradients on a coarser k-mesh as a check (6 atoms, 2,312 k-points): 39 s on 4 vCPUs (Intel Xeon).", "r²SCAN single point (6 atoms, 1,014 k-points): 14 s on 4 vCPUs (AMD EPYC).", "Together these used 11 vCPU-minutes."]}}